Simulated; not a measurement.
{"formula": "GaPSe3S", "space_group": "P1", "property": "large polarons", "method": {"name": "r²SCAN+rVV10, by Fröhlich's model and Feynman's solution of it, from the band masses, the Born charges and the vibrations at Γ, with the response to a field in r²SCAN", "program": "dft", "known_error": "In our tests on six simple semiconductors and halides, the electrons' coupling lay within 20% of the value that follows from measurements in five (listed by Devreese, arXiv:cond-mat/0004497) and was half of it in CuCl (whose measured phonon we took from memory), and holes, edges of d or f bands and compounds of Pb, Bi or Po weren't tested."}, "notes": ["Spin–orbit coupling is left out. Where an edge is made of the levels of Se, other than s levels, it can change that carrier's mass severalfold, and the other values change with the mass.", "Masses are in electron masses, at the polar phonons' energy from each band edge, and α is the Fröhlich coupling. The model leaves out short-range forces, which can trap a carrier whatever its α.", "Here k is in the reciprocal vectors of the cell that is given.", "The remaining notes are on the crystal's structure and ground state.", "The gap in r²SCAN+rVV10 is typically 20 to 30% too narrow, by our tests."], "values": {"electron_frohlich_coupling": 0.916, "electron_polaron_binding_meV": 26, "electron_polaron_mass_m_e": 0.83, "hole_frohlich_coupling": 0.887, "hole_polaron_binding_meV": 25, "hole_polaron_mass_m_e": 0.77, "mean_longitudinal_polar_phonon_meV": 28}, "structure": {"cell": {"a": 5.661, "b": 5.732, "c": 6.074, "alpha": 118.14, "beta": 116.98, "gamma": 89.82}, "sites": [["Ga", "1a", 0, 0, 0], ["P", "1a", 0.2413, 0.7492, 0.5071], ["Se", "1a", 0.3675, 0.405, 0.2536], ["Se", "1a", 0.5888, 0.1162, 0.7542], ["Se", "1a", 0.8767, 0.8496, 0.2528], ["S", "1a", 0.1428, 0.6465, 0.7424]], "relaxed_in": "r²SCAN+rVV10", "starting_structure": "a calculated one from the Open Quantum Materials Database"}, "ground_state": {"method": "r²SCAN+rVV10", "program": "dft", "energy_above_hull_meV_per_atom": 0, "magnetic_order": "none"}, "notes_on_the_results": {"notes": ["ε∞ is 6.35 and ε₀ is 9.05, and 1/ε∞ − 1/ε₀, as a mean over directions, is 0.0469. The longitudinal polar modes that screen most lie between 10 and 64 meV. One mean stands for them only roughly.", "Electrons, at the zone-boundary point k = (0, 0, 0.5): the conductivity mass is 0.70, and α uses ⟨√m⟩² = 0.71. Summed over the polar modes, α is 0.92, and with a mean phonon of 28 meV the length √(ħ/2mω) is 13.8 Å. The polaron is bound by 26.1 meV, and its mass is 0.83.", "Holes, at the zone-boundary point k = (0.5, 0.5, −0.5): the conductivity mass is 0.65, and α uses ⟨√m⟩² = 0.67. Summed over the polar modes, α is 0.89, and with a mean phonon of 28 meV the length √(ħ/2mω) is 14.3 Å. The polaron is bound by 25.2 meV, and its mass is 0.77. Another valley at the zone-boundary point k = (0.5, −0.5, 0), 0.12 eV further from the gap, is left out."]}, "run_times": {"this_property": ["r²SCAN+rVV10 finite-difference Γ-point phonons with their ground state (6 atoms, 5×5×5 k-mesh): 52 s on 16 vCPUs (AMD EPYC).", "r²SCAN DFPT permittivity and Born charges with their ground state (6 atoms, 5×5×5 k-mesh, further k-points of its own for the field's response): 28 s on 16 vCPUs (AMD EPYC).", "r²SCAN+rVV10 single point with band energies, 2 runs (6 atoms, 4×4×4 k-mesh, bands at 189 k-points): 8 to 9 s each on 16 vCPUs (AMD EPYC).", "r²SCAN+rVV10 single point with band energies, 3 runs (6 atoms, 4×4×4 k-mesh): from 13 s (bands at 44 k-points) to 14 s (bands at 37 k-points) on 4 vCPUs (AMD EPYC), summing to 40 s.", "Together these used 29 vCPU-minutes."]}}